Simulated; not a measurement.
{"fragment": "Rh(acac)(cod)", "formula": "RhC13H19O2", "covered_by": "O*, 14 in the cell, or 7.9 a nm²", "abbreviations": {"acac": "acetylacetonate, C5H7O2", "cod": "1,5-cyclooctadiene, C8H12"}, "face": "Rh(211)", "about": "Part of a network of reactions for the thermal atomic layer deposition of Rh on itself. The slab was cut from the crystal at rev-vdW-DF2's lattice (a = 3.811 Å), and is 8.4 Å thick, with its lowest 50% of atoms held. It has (111) terraces three atoms wide, between (100) steps. In rev-vdW-DF2's tests of this slab with Cl, CO and an adatom, a finer k-mesh than the energies' moved an energy of adsorption by up to 0.02 eV (1.3%), a wider cell (where the site was the same) by 0.006 eV (0.4%), and more held layers by 0.03 eV (1.7%), where the percentages are of those energies' mean size. The clean slab has no moment in rev-vdW-DF2, but r²SCAN+rVV10 has a magnetic state that is 2 meV an atom lower, which isn't used.", "method": "Plane-wave PAW DFT in our DFT code. rev-vdW-DF2 made the structures and vibrations, from starts that learned potentials proposed, and r²SCAN+rVV10, optB88-vdW and RPBE are single points on those structures. optB88-vdW is close kin to rev-vdW-DF2, so their agreement shows little. RPBE has no dispersion, so it binds large fragments too weakly, to the slab and to each other. A star marks what is adsorbed. Energies are electronic, with no zero-point energy unless they say so. PET-MAD ran with D3 dispersion. The slab is Rh120, with its lowest 60 atoms held, in a cell of 1.78 nm² by 27.5 Å, with a dipole correction. Its k-mesh is 2×2 shifted for structures and 2×2 shifted for energies, which are extrapolated from a Gaussian smearing of 0.2 eV. Each energy had a search for lower electronic states. rev-vdW-DF2's also tested for a magnet, and the other methods have spin only where it found one. In a bond or a structure the slab's atoms are marked (s) and the layer's (l), and z is from the slab's highest atom under the layer alone. Atoms count as bonded within 1.22 times the sum of their covalent radii plus 0.1 Å, and hollows of different stacking aren't told apart. Wavenumbers are with the slab held still, so by the reduced mass the stretch of a bond to one of its atoms is too low, by up to about half where that atom is much the lighter. The layer is held still too, so the stretch of a heavy atom's bond to one of its light atoms can be several times too low. The layer's copies are spectators, and whatever the equation names is added to them. Every structure has that same count, which stay whole on the slab but are arranged anew, and its energy is taken against the layer alone, as its own search arranged it, which needn't be the lowest way. What is added can squeeze the spectators into the rest of a small cell, which can cost more than on a wide face at this coverage. Only a metal atom that is added, bare or in a complex, may bond to spectators, and not if one of its ligands is their like. Any other bond to one counts as another species, and so as another step. Whether such a layer would form, or last at a process's temperature, isn't tested here.", "the_layer_alone_in_rev-vdW-DF2": {"copies_by_their_bonds": {"O to 3 Rh": 13, "O to 2 Rh": 1}}, "known_errors": ["Against 9 binding energies of H, O and small molecules on Ru, Rh and Ir, derived from measurements, the mean absolute error was 0.33 eV (29% of the mean size) in rev-vdW-DF2, 0.49 (43%) in r²SCAN+rVV10, 0.33 (29%) in optB88-vdW and 0.29 (25%) in RPBE. In rev-vdW-DF2, all of them were too strong. RPBE's error is mostly that of NH₃ and two alkanes, which it binds too weakly or not at all. In rev-vdW-DF2, 7 differences between them of over 0.2 eV (0.61 on average) were 25% off, and 100% had the right sign. So rev-vdW-DF2 missed our pass mark (0.2 eV and 25%, with differences under 50% off and 85% right in sign). Trends between faces are barely tested. No measured case had a halogen, a precursor or a large ligand, or was on Mo or a compound.", "In all 26 whole reactions that were checked against tabulated enthalpies (of metal halides, carbonyls and RuO₄), all four methods put the way from the gaseous precursor to the film too far uphill, by a mean 1.6 to 1.9 eV a molecule (47% to 57% of the mean size). Their spread doesn't show this error, and how it's shared among the steps is unknown.", "That check is of clean faces. Among spectators only two values were checked, water's binding among O on Ru and CO's barrier to burning among O on Rh (with 0.44 of a layer, against the measured 0.5), and the mean absolute error was 0.18 eV (20% of the mean size) in rev-vdW-DF2, 0.33 (37%) in r²SCAN+rVV10, 0.18 (21%) in optB88-vdW and 0.27 (30%) in RPBE. These are too few for a pass.", "A lower arrangement may exist. A fragment that is no step's reactant has seldom had such a start.", "Of 161 random states and tops on covered faces, a search twice as long from another seed found one lower by over 0.1 eV for 29 (18%), by 1.12 eV at most, and only a higher one for 25. It found one for 1 of the 2 that had none.", "In 14 random cases with no spin in the narrower cells, VASP's r²SCAN+rVV10 gave the saddles' heights over their two ends within 0.008 eV of this program's on average (1.0% of their mean size), and 0.04 eV at worst."], "search": "The learned potential PET-MAD relaxed 112 starts, and then 96 changes to the lowest. The starts brought the free molecule down onto the layer or into a hole in it, or took its poses from the clean face, so a lower form may lie behind a barrier. One more had DFT's state on the clean face, held while the spectators settled. Another learned potential relaxed the lowest again. DFT relaxed 6 of the proposed structures.", "reaction": "Rh(acac)(cod)(g) → Rh(acac)(cod)*", "its_energy_eV": {"covered": {"rev-vdW-DF2": -1.65, "r²SCAN+rVV10": -2.08, "optB88-vdW": -2.01, "RPBE": 0.43, "range": "2.51 eV, 163% of their mean size (0.43 eV without RPBE)", "signs": "differ, but only by RPBE's"}, "clean": {"rev-vdW-DF2": -3.51, "r²SCAN+rVV10": -4.26, "optB88-vdW": -3.45, "RPBE": -0.16}}, "rise_from_the_clean_face_eV": {"rev-vdW-DF2": 1.86, "r²SCAN+rVV10": 2.17, "optB88-vdW": 1.45, "RPBE": 0.59, "range": "1.58 eV, 104% of their mean size (0.72 eV without RPBE)", "signs": "agree"}, "in_rev-vdW-DF2": {"bonded": "C to 1 Rh", "bonded_on_the_clean_face": "Rh to 5 Rh; C to 1 Rh (×4); O to 1 Rh (×2); H to 1 Rh", "bonds_to_the_slab_Å": {"C8–Rh(s)": [2.25]}, "own_bonds_Å": {"C2–C6": 1.5, "Rh1–O7": 2.07, "C6–O7": 1.27, "C6–C8": 1.45, "C8–C10": 1.45, "C10–C11": 1.5, "Rh1–O15": 2.07, "C10–O15": 1.26, "Rh1–C16": 2.1, "Rh1–C18": 2.15, "C16–C18": 1.41, "C18–C20": 1.52, "C20–C23": 1.54, "Rh1–C26": 2.13, "C23–C26": 1.51, "Rh1–C28": 2.12, "C26–C28": 1.41, "C28–C30": 1.52, "C16–C33": 1.51, "C30–C33": 1.54}, "bader_charge_e": 0.43, "bader_charges_e": {"Rh1": 0.71, "C2": 0.02, "C6": 0.79, "O7": -1.1, "C8": -0.12, "C10": 0.82, "C11": 0.01, "O15": -1.09, "C16": -0.06, "C18": -0.09, "C20": 0.05, "C23": 0.05, "C26": -0.07, "C28": -0.08, "C30": 0.05, "C33": 0.05}, "work_function_eV": {"the_layer_alone": 5.82, "with_it": 4.74}, "wavenumbers_cm-1": "29 32 43 45 58 81 102 125 139 146 171 173 180 193 198 221 257 258 271 294 312 349 370 385 407 416 456 482 505 530 567 593 628 665 676 686 770 785 811 829 857 866 867 882 914 920 953 961 975 987 990 995 996 1005 1014 1058 1066 1137 1155 1165 1170 1200 1210 1211 1222 1282 1286 1309 1316 1343 1345 1347 1357 1379 1408 1410 1412 1421 1423 1433 1439 1458 1466 1472 1478 1523 2904 2904 2935 2939 2947 2958 2959 2968 2984 2995 3001 3012 3015 3023 3026 3038 3059 3064 3070", "to_the_nearest_spectators_Å": ["H21–O(l) 2.22", "H14–O(l) 2.42", "H27–O(l) 2.49"], "structure_Å": "Rh1 0.00 0.00 3.30; C2 3.33 2.74 2.80; H3 3.45 3.69 2.27; H4 4.05 2.00 2.42; H5 3.55 2.90 3.87; C6 1.93 2.20 2.70; O7 1.79 0.96 2.94; C8 0.85 3.14 2.46; H9 1.17 4.19 2.49; C10 -0.53 2.92 2.85; C11 -1.46 4.09 2.99; H12 -2.28 3.99 2.27; H13 -1.90 4.07 3.99; H14 -0.96 5.06 2.81; O15 -1.02 1.80 3.14; C16 1.07 -1.19 4.65; H17 2.04 -0.71 4.78; C18 0.88 -1.95 3.48; H19 1.72 -2.00 2.77; C20 -0.14 -3.08 3.39; H21 0.27 -3.89 2.77; H22 -0.31 -3.51 4.39; C23 -1.46 -2.59 2.77; H24 -2.30 -3.26 3.03; H25 -1.38 -2.64 1.67; C26 -1.78 -1.17 3.15; H27 -2.42 -0.63 2.44; C28 -1.66 -0.64 4.45; H29 -2.22 0.28 4.66; C30 -1.25 -1.44 5.68; H31 -1.78 -1.05 6.56; H32 -1.58 -2.49 5.57; C33 0.27 -1.36 5.93; H34 0.62 -2.25 6.49; H35 0.48 -0.49 6.57; Rh(s) 0.79 2.89 0.23; O(l) 0.84 -4.04 0.63; O(l) -1.28 6.37 0.80; O(l) -2.14 -0.83 -0.02"}, "notes": ["Rh(acac)(cod)* is bound differently on the clean face (Rh to 5 Rh; C to 1 Rh (×4); O to 1 Rh (×2); H to 1 Rh), so the two faces' values are of unlike states."], "doubts": ["Some of these results are doubtful; see the notes after them."], "notes_on_the_results": {"doubts": ["Rh(acac)(cod)*, with the layer, moves an atom of the slab by about 0.78 Å, so it doesn't simply lie on the face as that was cut."]}, "run_times": ["a search for a fragment's layers with the learned potential PET-MAD (160 atoms): 5,590 s on 16 vCPUs (Intel Xeon).", "anneals by molecular dynamics, and relaxations with a learned potential, and not DFT (134 atoms): 45 s on one shared H100.", "relaxations with a learned potential, and not DFT, 2 runs (134 to 169 atoms): 1 to 2 s each on one shared H100.", "rev-vdW-DF2 relaxation of a slab in our DFT code, 10 runs (134 to 169 atoms): 206 to 3,763 s each on 16 vCPUs (AMD EPYC, Intel Xeon).", "rev-vdW-DF2 single point on a slab in our DFT code, with a search for lower electronic states, 8 runs (134 to 169 atoms): 84 to 903 s each on 16 vCPUs (AMD EPYC, Intel Xeon).", "a search for a fragment's poses with the learned potential PET-MAD (155 atoms): 2,779 s on 16 vCPUs (AMD EPYC).", "a search for a fragment's poses among spectators with the learned potential PET-MAD (169 atoms): 3,794 s on 16 vCPUs (Intel Xeon).", "a search for spectators' places around a held fragment with the learned potential PET-MAD (169 atoms): 431 s on 16 vCPUs (AMD EPYC).", "r²SCAN+rVV10 single point on a slab in our DFT code, with a search for lower electronic states, 4 runs (134 to 169 atoms): 513 to 945 s each on 16 vCPUs (Intel Xeon).", "optB88-vdW single point on a slab in our DFT code, with a search for lower electronic states, 4 runs (134 to 169 atoms): 98 to 521 s each on 16 vCPUs (AMD EPYC, Intel Xeon).", "RPBE single point on a slab in our DFT code, with a search for lower electronic states, 4 runs (134 to 169 atoms): 69 to 473 s each on 16 vCPUs (AMD EPYC).", "rev-vdW-DF2 force constants of an adsorbate by finite differences in our DFT code, 6 runs (169 atoms): 1,872 to 3,183 s each on 16 vCPUs (AMD EPYC, Intel Xeon).", "rev-vdW-DF2 relaxation with a molecule's height held in our DFT code, with the learned potential PET-MAD choosing the steps (169 atoms): 1,961 s on 16 vCPUs (AMD EPYC)."]}